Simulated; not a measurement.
{"material": "amorphous SiO₂/largely crystalline HfO₂ with an oxide layer of 75% Ga and 25% Al", "family": "dipole layers between amorphous silica and largely crystalline hafnia", "design": {"dopant": "Al", "codopant": "Ga", "share": 75}, "added_cations_1e14_per_cm2": {"Al": 1.81, "Ga": 5.44}, "method": "Learned potentials made this structure. NEP89 quenched the two films, and PET-MAD relaxed them, and then, with every mass set to 25 u, melted the middle of the stack at 5000 K, held it at 3200 K for 4.5 ps, cooled it to 1400 K in 9 ps and then to 100 K, and relaxed it. r²SCAN at 500 eV (PAW, Γ point, dipole correction) then relaxed it for up to 12 steps, towards 0.12 eV/Å. Atoms tagged 0 stayed where the potentials put them, and those tagged 2 moved as one body. The undoped stacks' and crystalline oxides' values were calculated beforehand in the DFT code, with the same PAW files. A threshold shift is the vacuum step of a blank, which is the same stack with a layer of HfO₂, less this stack's.", "check_against_measurements": "This method missed its check: for six elements, differences between mean shifts were 0.32 V off, where 0.25 was allowed and predicting no change gives 0.44. That supports a large change's direction, and not its size. The other quantities are unchecked. Measured with Al alone, in other stacks: +40 mV for each 10¹⁴/cm² (Suarez-Segovia et al., IEEE Electron Device Letters), and +0.12 V for 0.56 nm of its oxide (Zheng et al., IEEE Transactions on Electron Devices, 2022). No measured shift was compared for Ga.", "limits": "There is no silicon channel, gate metal or fixed charge, and the layer was put at the interface by hand. The potentials have no explicit long-range electrostatics. PET-MAD's energies favour large dipoles more than r²SCAN's do, so it probably exaggerates differences between layers. The slab's free faces can set its gap. The melt's height is fixed by an assumed volume for each oxide, which the added thickness mostly repeats.", "note": "This is one small glass. Its step scatters from glass to glass by 0.6 to 1.2 V, depending on the layer, so only the mean of many is a prediction. A state's shares are as the DFT code divides it among the atoms, and another division would give other shares.", "zero_of_the_shifts": "The blank only adds HfO₂ to HfO₂, which should shift nothing, yet its vacuum step lies 0.26 ± 0.05 V from that of the stack with no layer, for an unknown cause. So the zero of these shifts is unsure by about that much, and those from the blank were mostly more negative than the measured ones.", "threshold_shift_of_all_cells_V": {"mean": 0.098, "standard_error": 0.073, "cells": 128, "mean_from_the_stack_with_no_layer": 0.363}, "r2SCAN": {"vacuum_step_hafnia_less_silica_eV": -2.061, "slab_gap_eV": 4.075, "highest_filled_state_shares": {"O": 0.95, "Si": 0.04, "Hf": 0.0, "Ga": 0.02, "Al": 0.0}, "lowest_empty_state_shares": {"O": 0.55, "Si": 0.06, "Hf": 0.14, "Ga": 0.23, "Al": 0.02}, "threshold_shift_V": 0.561, "largest_force_left_eV_per_angstrom": 0.119, "dopants": {"Al": {"effective_coordination_number": 4.19, "oxygen_bond_angstrom": 1.808, "share_of_its_oxygens_on_Si": 0.44, "share_of_its_oxygens_on_Hf": 0.44}, "Ga": {"effective_coordination_number": 4.15, "oxygen_bond_angstrom": 1.875, "share_of_its_oxygens_on_Si": 0.52, "share_of_its_oxygens_on_Hf": 0.52}}, "Si_O_Si_bridges": 39, "oxygens_on_one_Si": 18, "O_O_bonds": 0}, "structure_from_the_learned_potentials": {"cell_angstrom": [10.5, 10.5, 29.0], "elements": "O Si O O O O Si O O O Si O O O Si O O Si O Si O Si O O O Si O Si Si O Si Si O O O O Si O O O O O Si O O O O O Si Si Si Si O O O O O O O O Si O O Si Si Si O O Si O Si O O Hf O Hf Hf Hf Hf O Hf O Hf Hf O O Hf O Hf O Hf O Hf O O Hf O O O Hf O Hf O O O O O O O O O O Hf O O O O O O O O O O O Hf Hf Hf O Hf O O Hf O O O O Hf O Hf O Hf O O O Ga O O Al O O O Al O Ga Ga O Ga O O Ga O Ga O O", "tags": "01010000100110100100010101110100001000111101111011010101101111101001001111221122122112121211222211111221222112212122211112221221111212111222212111111111111111111111", "positions_angstrom": [[2.121, 7.28, 5.472], [7.766, 8.538, 12.426], [10.264, 1.556, 8.207], [2.981, 7.883, 14.597], [2.691, 8.242, 7.962], [8.355, 8.876, 7.027], [4.831, 10.38, 6.356], [0.05, 10.174, 6.246], [5.501, 9.925, 10.592], [6.27, 8.581, 8.595], [0.687, 0.964, 6.984], [3.561, 9.442, 12.235], [1.508, 2.73, 10.123], [10.127, 7.461, 5.843], [10.362, 7.491, 13.32], [0.096, 8.623, 8.259], [5.405, 4.219, 6.622], [4.563, 5.508, 10.23], [1.073, 3.748, 7.812], [0.381, 2.865, 8.966], [3.674, 9.359, 5.778], [8.992, 3.286, 11.448], [3.021, 3.514, 5.949], [6.844, 7.618, 11.493], [0.8, 4.905, 5.488], [6.932, 5.861, 15.251], [6.785, 6.02, 13.641], [2.21, 0.022, 15.54], [0.868, 6.426, 6.056], [5.505, 4.994, 11.401], [1.425, 3.586, 6.237], [3.498, 0.993, 8.579], [4.831, 1.484, 5.882], [4.603, 10.494, 7.948], [7.667, 10.135, 12.179], [6.742, 6.724, 6.865], [9.913, 8.779, 6.797], [4.023, 2.496, 8.181], [3.4, 0.763, 10.196], [3.254, 4.638, 9.934], [4.434, 2.785, 15.33], [8.066, 4.601, 11.815], [6.857, 8.356, 7.109], [3.992, 6.969, 10.753], [1.948, 10.262, 13.951], [9.586, 3.374, 9.904], [7.441, 8.463, 14.021], [1.055, 6.288, 7.675], [2.586, 8.891, 13.407], [6.647, 4.851, 12.53], [1.317, 7.613, 8.565], [8.463, 8.445, 15.264], [0.813, 2.128, 5.834], [9.998, 8.365, 14.647], [2.126, 0.716, 7.726], [5.314, 1.109, 12.385], [3.379, 2.825, 11.886], [6.137, 9.443, 6.113], [10.21, 3.211, 12.509], [1.287, 7.276, 10.091], [4.367, 0.142, 11.381], [1.766, 5.023, 11.844], [9.221, 6.819, 18.86], [5.452, 5.758, 7.235], [7.013, 1.064, 12.589], [3.242, 7.932, 6.444], [4.287, 6.706, 6.629], [7.875, 2.09, 11.656], [4.372, 2.923, 6.638], [5.309, 5.519, 8.842], [2.43, 3.72, 10.98], [9.294, 7.931, 12.208], [1.392, 9.373, 16.35], [6.477, 2.753, 15.46], [2.725, 3.38, 21.507], [4.475, 4.794, 21.993], [4.7, 5.887, 17.991], [9.653, 3.082, 19.266], [4.475, 10.042, 22.006], [6.229, 5.906, 21.712], [6.094, 8.529, 19.456], [9.724, 3.377, 21.511], [0.975, 4.792, 21.993], [2.822, 8.423, 19.394], [2.724, 2.046, 17.752], [2.725, 0.654, 21.71], [9.907, 8.571, 19.494], [4.474, 8.668, 23.478], [0.95, 0.65, 18.094], [7.971, 3.419, 23.465], [4.436, 0.536, 17.877], [0.662, 6.41, 16.736], [9.726, 2.126, 23.094], [2.724, 8.628, 21.523], [4.472, 3.422, 23.463], [0.976, 10.04, 22.006], [8.005, 4.465, 19.91], [7.976, 9.532, 19.755], [0.948, 2.086, 19.541], [2.367, 3.229, 16.037], [6.102, 9.864, 17.958], [7.977, 4.792, 21.996], [0.975, 6.226, 23.523], [9.866, 9.848, 18.022], [4.476, 0.983, 23.523], [6.222, 3.382, 21.509], [6.223, 8.63, 21.523], [2.569, 3.929, 14.125], [6.56, 6.904, 18.371], [0.976, 0.982, 23.524], [0.978, 3.421, 23.463], [0.485, 3.928, 15.411], [2.725, 7.373, 23.102], [4.461, 7.232, 19.629], [7.981, 6.226, 23.526], [9.725, 0.649, 21.715], [6.227, 0.655, 21.712], [9.651, 1.776, 17.708], [0.908, 4.62, 19.616], [4.445, 4.57, 19.785], [1.111, 7.339, 19.298], [9.726, 5.904, 21.708], [9.723, 8.626, 21.521], [4.475, 6.228, 23.522], [6.271, 3.077, 19.404], [7.974, 10.04, 22.008], [6.226, 2.13, 23.093], [7.902, 1.879, 19.49], [2.776, 3.339, 19.31], [6.336, 4.383, 17.909], [6.506, 1.729, 17.178], [2.726, 2.131, 23.092], [4.576, 2.017, 19.336], [2.724, 5.907, 21.707], [4.511, 9.792, 19.909], [3.026, 4.513, 17.535], [8.032, 0.336, 17.898], [7.976, 0.981, 23.528], [9.727, 7.373, 23.102], [0.975, 8.668, 23.478], [6.227, 7.375, 23.104], [8.229, 6.821, 15.817], [7.97, 8.666, 23.479], [0.996, 9.838, 19.938], [7.857, 5.592, 18.412], [9.48, 4.657, 17.726], [3.268, 7.36, 17.525], [2.238, 6.7, 11.329], [2.749, 10.076, 18.274], [5.951, 3.665, 13.447], [1.425, 7.831, 12.649], [0.304, 5.949, 18.493], [7.163, 1.437, 14.18], [2.025, 7.64, 16.214], [5.74, 8.237, 10.227], [1.37, 1.368, 15.919], [9.835, 5.28, 15.887], [5.551, 5.986, 16.032], [3.771, 0.174, 15.958], [4.158, 3.16, 13.464], [7.748, 4.417, 15.476], [0.79, 4.284, 13.502], [10.388, 5.95, 13.86], [8.14, 9.616, 16.258]]}, "structure_after_r2SCAN": {"cell_angstrom": [10.5, 10.5, 29.0], "elements": "O Si O O O O Si O O O Si O O O Si O O Si O Si O Si O O O Si O Si Si O Si Si O O O O Si O O O O O Si O O O O O Si Si Si Si O O O O O O O O Si O O Si Si Si O O Si O Si O O Hf O Hf Hf Hf Hf O Hf O Hf Hf O O Hf O Hf O Hf O Hf O O Hf O O O Hf O Hf O O O O O O O O O O Hf O O O O O O O O O O O Hf Hf Hf O Hf O O Hf O O O O Hf O Hf O Hf O O O Ga O O Al O O O Al O Ga Ga O Ga O O Ga O Ga O O", "tags": "01010000100110100100010101110100001000111101111011010101101111101001001111221122122112121211222211111221222112212122211112221221111212111222212111111111111111111111", "positions_angstrom": [[2.121, 7.28, 5.472], [7.973, 8.629, 12.501], [10.264, 1.556, 8.207], [3.277, 8.003, 14.602], [2.691, 8.242, 7.962], [8.355, 8.876, 7.027], [4.831, 10.38, 6.356], [0.05, 10.174, 6.246], [5.682, 10.016, 10.534], [6.27, 8.581, 8.595], [0.687, 0.964, 6.984], [3.803, 9.472, 12.198], [1.551, 2.708, 10.099], [10.127, 7.461, 5.843], [10.598, 7.64, 13.378], [0.096, 8.623, 8.259], [5.405, 4.219, 6.622], [4.667, 5.478, 10.282], [1.073, 3.748, 7.812], [0.381, 2.865, 8.966], [3.674, 9.359, 5.778], [9.167, 3.359, 11.515], [3.021, 3.514, 5.949], [7.037, 7.705, 11.58], [0.8, 4.905, 5.488], [7.145, 5.932, 15.305], [6.955, 6.11, 13.701], [2.601, 0.244, 15.537], [0.868, 6.426, 6.056], [5.791, 5.17, 11.366], [1.425, 3.586, 6.237], [3.498, 0.993, 8.579], [4.831, 1.484, 5.882], [4.603, 10.494, 7.948], [7.829, 10.199, 12.178], [6.742, 6.724, 6.865], [9.913, 8.779, 6.797], [4.023, 2.496, 8.181], [3.498, 0.806, 10.21], [3.552, 4.35, 10.129], [4.555, 2.979, 15.318], [8.279, 4.675, 11.94], [6.857, 8.356, 7.109], [3.995, 6.88, 10.806], [2.309, 10.396, 13.968], [9.668, 3.443, 9.941], [7.696, 8.57, 14.108], [1.055, 6.288, 7.675], [2.856, 8.99, 13.411], [6.829, 4.963, 12.564], [1.317, 7.613, 8.565], [8.727, 8.528, 15.346], [0.813, 2.128, 5.834], [10.263, 8.498, 14.721], [2.126, 0.716, 7.726], [5.485, 1.201, 12.297], [3.162, 2.743, 12.184], [6.137, 9.443, 6.113], [10.405, 3.286, 12.56], [1.312, 7.305, 10.104], [4.538, 0.205, 11.341], [1.812, 5.045, 11.772], [9.607, 7.092, 18.904], [5.452, 5.758, 7.235], [7.158, 1.13, 12.547], [3.242, 7.932, 6.444], [4.287, 6.706, 6.629], [8.054, 2.163, 11.668], [4.372, 2.923, 6.638], [5.309, 5.519, 8.842], [2.451, 3.635, 11.054], [9.511, 8.057, 12.279], [1.778, 9.615, 16.378], [6.6, 2.792, 15.363], [3.114, 3.642, 21.56], [4.864, 5.056, 22.045], [5.065, 6.161, 18.078], [10.023, 3.346, 19.292], [4.863, 10.304, 22.059], [6.618, 6.168, 21.765], [6.469, 8.802, 19.519], [10.112, 3.639, 21.564], [1.363, 5.054, 22.045], [3.2, 8.698, 19.441], [3.041, 2.322, 17.784], [3.113, 0.916, 21.763], [10.283, 8.849, 19.536], [4.862, 8.93, 23.531], [1.33, 0.916, 18.137], [8.36, 3.681, 23.518], [4.814, 0.802, 17.898], [1.076, 6.655, 16.786], [10.114, 2.388, 23.147], [3.113, 8.89, 21.575], [4.86, 3.684, 23.516], [1.365, 10.302, 22.059], [8.406, 4.732, 19.961], [8.36, 9.809, 19.797], [1.315, 2.359, 19.589], [2.663, 3.523, 16.079], [6.466, 10.131, 18.028], [8.366, 5.054, 22.049], [1.363, 6.488, 23.576], [10.235, 10.12, 18.051], [4.864, 1.245, 23.576], [6.611, 3.644, 21.561], [6.611, 8.892, 21.576], [2.817, 4.434, 14.192], [6.948, 7.19, 18.441], [1.364, 1.244, 23.577], [1.366, 3.683, 23.516], [0.724, 4.094, 15.447], [3.114, 7.635, 23.155], [4.842, 7.509, 19.705], [8.369, 6.488, 23.579], [10.113, 0.911, 21.768], [6.616, 0.917, 21.765], [10.033, 2.043, 17.746], [1.276, 4.896, 19.661], [4.816, 4.83, 19.858], [1.486, 7.621, 19.335], [10.115, 6.166, 21.761], [10.112, 8.888, 21.574], [4.864, 6.489, 23.575], [6.63, 3.355, 19.467], [8.362, 10.302, 22.061], [6.614, 2.392, 23.146], [8.25, 2.142, 19.486], [3.147, 3.602, 19.348], [6.712, 4.691, 18.024], [6.781, 1.944, 17.16], [3.114, 2.393, 23.145], [4.933, 2.301, 19.342], [3.112, 6.168, 21.76], [4.884, 10.065, 19.967], [3.392, 4.777, 17.601], [8.39, 0.57, 17.927], [8.364, 1.243, 23.581], [10.115, 7.634, 23.155], [1.364, 8.93, 23.531], [6.616, 7.637, 23.156], [8.538, 6.846, 15.83], [8.359, 8.928, 23.532], [1.369, 10.112, 19.981], [8.238, 5.87, 18.458], [9.857, 4.932, 17.754], [3.649, 7.642, 17.594], [2.292, 6.732, 11.325], [3.126, 10.348, 18.318], [6.045, 3.754, 13.384], [1.641, 7.943, 12.689], [0.685, 6.22, 18.548], [7.315, 1.461, 14.138], [2.429, 7.891, 16.261], [5.992, 8.32, 10.284], [1.795, 1.616, 15.885], [10.278, 5.588, 15.931], [5.827, 6.267, 16.128], [4.16, 0.374, 15.986], [4.217, 3.431, 13.474], [7.757, 4.423, 15.481], [0.988, 4.411, 13.529], [10.623, 6.101, 13.919], [8.444, 9.66, 16.393]]}, "run_times": ["melt and quench of 2 cells with the learned potential PET-MAD, 64 runs (164 atoms): 2,758 to 4,999 s each on 4 vCPUs (AMD EPYC, Intel Xeon).", "r²SCAN relaxation, 128 runs (164 atoms): 114 to 558 s each on 16 vCPUs (AMD EPYC, Intel Xeon).", "HSE06 single point, 4 runs (164 atoms): 427 to 525 s each on 16 vCPUs (AMD EPYC)."]}